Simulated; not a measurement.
{"formula": "RbKIn2I4", "space_group": "P2/m", "property": "refractive index and optical absorption", "method": {"name": "r²SCAN+rVV10 by independent particles, moved to HSE06's gap, without excitons, local fields, phonons or spin–orbit coupling", "program": "dft", "known_error": "In our tests on 54 crystals with direct gaps over 1.2 eV, it missed the refractive index measured below the gap by 3% on average, while Abbe numbers were about a quarter too high, and absorption near the edge was often only half the measured."}, "notes": ["If p, d or f levels of I form a band edge, spin–orbit coupling mixes them, which can brighten a weak or forbidden transition, though not one that parity forbids, and can shrink the spread between polarisations.", "The onsets share the error of HSE06's gap. In our tests on 31 oxides and halides of Zn, Cd, Ga, In, Ge, Sn or Sb, HSE06's gap was nearly always narrower than the measured one, by 0.55 eV on average.", "Coordinates of k are in the reciprocal axes of the conventional cell.", "The remaining notes are on the crystal's structure and ground state.", "The gap of a halide in r²SCAN+rVV10 is typically 25 to 35% too narrow, by our tests."], "caution": "Some of these results are doubtful; see the notes after them.", "values": {"refractive_index_at_long_wavelengths": 2.07, "electronic_permittivity": 4.28, "refractive_index_at_589_nm": 2.18, "refractive_index_at_589_nm_by_polarisation": {"perpendicular to the bc plane": 2.18, "along b": 2.19, "along c": 2.19}, "birefringence_at_long_wavelengths": 0.013, "birefringence_at_589_nm": 0.014, "abbe_number": 12, "onset_of_direct_absorption_at_1_per_μm_eV": 3.35, "onset_above_band_gap_eV": 0.23, "onset_of_direct_absorption_at_10_per_μm_eV": 3.85, "direct_absorption_at_589_nm_per_μm": 0, "efficiency_of_an_ideal_solar_cell_0.5_μm_thick_by_direct_absorption_percent": 2.3}, "structure": {"cell": {"a": 8.653, "b": 4.973, "c": 8.625, "beta": 109.35}, "sites": [["Rb", "1a", 0, 0, 0], ["K", "1f", 0, 0.5, 0.5], ["In", "1e", 0.5, 0.5, 0], ["In", "1g", 0.5, 0, 0.5], ["I", "2m", 0.255, 0, 0.7464], ["I", "2n", 0.259, 0.5, 0.2584]], "relaxed_in": "r²SCAN+rVV10", "starting_structure": "a calculated one from the Alexandria database"}, "ground_state": {"method": "r²SCAN+rVV10", "program": "dft", "energy_above_hull_meV_per_atom": 47, "magnetic_order": "none"}, "notes_on_the_results": {"notes": ["Every transition is moved up by 0.42 eV, which makes the least direct gap 3.12 eV, as in HSE06. That is also its band gap.", "The transition across r²SCAN+rVV10's least direct gap, at the zone-boundary point k = (0.5, 0, 0), is weak: its Kane energy 2|p|²/m is 0.91 eV, as a mean over polarisations. The first transition at that point whose mean Kane energy is 1 eV or more lies 1.33 eV higher.", "Some polarisation reaches 1 per μm at 3.15 eV, and at 3.58 eV all of them do, a spread of 0.42 eV. The first polarisation lies perpendicular to the bc plane and the last at 6° from c, 84° apart.", "Up to 10 eV, the mean ε₂, smoothed by 0.1 eV, has peaks of 9.8 at 5.0 eV and 7.8 at 6.2 eV.", "Sunlight (AM1.5G) offers 1.3 mA/cm² above the band gap of 3.12 eV, of which a film 500 nm thick on a mirror, with no reflection at its front, absorbs 0.9. With only the radiative loss of a perfect absorber with that gap, a film's efficiency would be 2.3%.", "Spin–orbit coupling, which is left out, narrows the least direct gap by 0.10 eV, and may move the onsets by as much."]}, "run_times": {"this_property": ["HSE06 single point with band energies (8 atoms, 45 k-points, bands at 10 k-points): 29 s on 16 vCPUs (Intel Xeon).", "r²SCAN+rVV10 single point with independent-particle optics (8 atoms, 54 k-points, 114 bands, k·p interpolation between the k-points): 87 s on 4 vCPUs (Intel Xeon).", "r²SCAN+rVV10 single point with independent-particle optics (8 atoms, 54 k-points, 1 k-point for the optics, 23 empty bands): 41 s on 4 vCPUs (Intel Xeon).", "Together these used 16 vCPU-minutes."]}}